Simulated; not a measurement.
{"formula": "Zr6Co2Ni", "space_group": "Immm", "property": "a calculation that gave no result", "of": {"calculation": "magnetocrystalline anisotropy", "settings": {"functional": "r2SCAN", "self-consistent": false}}, "method": {"name": "magnetocrystalline anisotropy, for the crystal as relaxed in r²SCAN", "program": "dft"}, "notes": ["The remaining notes are on the crystal's structure and ground state.", "r²SCAN puts the magnetic metals Cr, Fe and Co too low in energy beside many of their compounds, so one that has been made can seem unstable, most of all where that element is among its competing phases.", "r²SCAN can give a metal moments that are too large, or that the real one lacks, and can choose the wrong order."], "caution": "The crystal's structure or ground state is in some doubt; see the notes after the results.", "structure": {"cell": {"a": 8.363, "b": 8.59, "c": 9.459}, "sites": [["Zr", "8l", 0, 0.3071, 0.2259], ["Zr", "8m", 0.1998, 0, 0.17], ["Zr", "8n", 0.2997, 0.317, 0], ["Co", "4g", 0, 0.1576, 0], ["Co", "4i", 0, 0, 0.3658], ["Ni", "2b", 0, 0.5, 0.5], ["Ni", "2d", 0.5, 0, 0.5]], "relaxed_in": "r²SCAN", "starting_structure": "a calculated one from the Alexandria database"}, "ground_state": {"method": "r²SCAN", "program": "dft", "energy_above_hull_meV_per_atom": 101, "magnetic_order": "ferromagnetic", "kind_of_order_is_decided_in_this_method": false}, "notes_on_the_results": {"notes": ["The anisotropy is not settled, since the spins' response to spin–orbit coupling could not be solved.", "The remaining notes are on the crystal's structure and ground state.", "The magnetic order is undecided, since the lowest states are too close to rank with confidence."]}, "run_times": {"this_calculation": ["r²SCAN single point with force-theorem magnetic anisotropy, stopped by an error (18 atoms, 5×5×5 k-mesh, spin-polarised): 3.3 min on 16 vCPUs (Intel Xeon)."]}}